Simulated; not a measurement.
{"fragment": "NbI", "formula": "NbI", "face": "NbSi₂(10-12)", "about": "Part of a network of reactions for the thermal atomic layer deposition of NbSi2 on itself. The slab was cut from the crystal at rev-vdW-DF2's lattice (a = 4.810, c = 6.607 Å), and is 7.6 Å thick, with its lowest 52% of atoms held and Si outermost. In rev-vdW-DF2 it had the lowest surface energy, by only 1 to 3%, of 24 endings of 6 low-index faces that aren't polar, each in its smallest cell, at chemical potentials midway between those of the film's equilibria with its two neighbouring solids. In rev-vdW-DF2's tests of this slab with Cl, CO and an adatom, a finer k-mesh than the energies' moved an energy of adsorption by up to 0.006 eV (0.5%), a wider cell (where the site was the same) by 0.01 eV (1.0%), and more held layers by 0.03 eV (2.5%), where the percentages are of those energies' mean size.", "method": "Plane-wave PAW DFT. rev-vdW-DF2 made the structures and vibrations, from starts that learned potentials proposed, and r²SCAN+rVV10, optB88-vdW and RPBE are single points on those structures. optB88-vdW is close kin to rev-vdW-DF2, so their agreement shows little, and RPBE has no dispersion, so it binds large fragments too weakly. A star marks what is adsorbed. Each fragment is alone in its cell on a clean face, where a film that grows is crowded and rough. Energies are electronic, with no zero-point energy unless they say so. The slab is Nb27Si60, with its lowest 45 atoms held, in a cell of 1.53 nm² by 25 Å, with a dipole correction. Its k-mesh is 2×2 shifted for structures and 3×3 shifted for energies, which are extrapolated from a Gaussian smearing of 0.2 eV. Each energy had a search for lower electronic states. rev-vdW-DF2's also tested for a magnet, and the other methods have spin only where it found one. Free molecules and solids were relaxed in rev-vdW-DF2 too, in cells and meshes of their own, and each method has one cutoff for them and the slab. Atoms count as bonded within 1.22 times the sum of their covalent radii plus 0.1 Å, and hollows of different stacking aren't told apart. Wavenumbers are with the slab held still, so by the reduced mass the stretch of a bond to one of its atoms is too low, by up to about half where that atom is much the lighter.", "search": "The learned potential PET-MAD relaxed 40 starts, which were made by docking it at random sites. It then tried 16 changes to the lowest. Another learned potential relaxed 48 more starts. DFT relaxed 3 of the proposed structures.", "known_errors": ["Against 9 binding energies of H, O and small molecules on Ru, Rh and Ir, derived from measurements, the mean absolute error was 0.33 eV (29% of the mean size) in rev-vdW-DF2, 0.49 (43%) in r²SCAN+rVV10, 0.33 (29%) in optB88-vdW and 0.29 (25%) in RPBE. In rev-vdW-DF2, all of them were too strong. RPBE's error is mostly that of NH₃ and two alkanes, which it binds too weakly or not at all. In rev-vdW-DF2, 7 differences between them of over 0.2 eV (0.61 on average) were 25% off, and 100% had the right sign. So rev-vdW-DF2 missed our pass mark (0.2 eV and 25%, with differences under 50% off and 85% right in sign). Trends between faces are barely tested. No measured case had a halogen, a precursor or a large ligand, or was on Mo or a compound.", "In all 26 whole reactions that were checked against tabulated enthalpies (of metal halides, carbonyls and RuO₄), all four methods put the way from the gaseous precursor to the film too far uphill, by a mean 1.6 to 1.9 eV a molecule (47% to 57% of the mean size). Their spread doesn't show this error, and how it's shared among the steps is unknown.", "A random 75 early fragments were searched again, about three times as hard and from another seed. In rev-vdW-DF2 that found a state over 0.1 eV lower (3% of a mean formation energy) in 6 of them, by at most 0.8 eV. The larger ones among them had had about 50 to 65 starts on PET-MAD, where later ones have 112."], "formation_energy_eV": {"reaction": "Nb(solid) + HI(g) → NbI* + 0.5 H2(g)", "rev-vdW-DF2": -2.01, "r²SCAN+rVV10": -2.28, "optB88-vdW": -2.04, "RPBE": -1.93, "range": "0.35 eV, 17% of their mean size (0.27 eV without RPBE)", "signs": "agree"}, "in_rev-vdW-DF2": {"bonded": "Nb to 2 Nb and 5 Si", "bonds_to_the_slab_Å": {"Nb1–Si(s)": [2.55, 2.57, 2.65, 2.67, 2.77], "Nb1–Nb(s)": [3.19, 3.2]}, "own_bonds_Å": {"Nb1–I2": 2.67}, "bader_charge_e": 0.49, "bader_charges_e": {"Nb1": 0.93, "I2": -0.45}, "work_function_eV": {"clean": 4.98, "with_it": 5.08}, "d_band_centre_of_the_bonded_atoms_when_clean_eV": 0.64, "largest_move_of_a_slab_atom_Å": 0.32, "wavenumbers_cm-1": "16 20 107 125 188 265", "poses_and_their_eV_above_it_on_the_structures_mesh": [["Nb to 2 Nb and 5 Si", 0.0], ["Nb to 2 Nb and 5 Si; I to 1 Nb", 0.32], ["Nb to 3 Nb and 3 Si; I to 1 Nb", 0.38]], "structure_Å": "Nb1 0.00 0.00 0.93; I2 0.52 -0.46 3.50; Si(s) -0.22 0.14 -1.63; Nb(s) 0.55 2.68 -0.72; Nb(s) -2.63 -0.81 -0.70; Si(s) 1.62 -1.41 -0.66; Si(s) 2.31 0.92 0.00; Si(s) -0.79 -2.48 -0.01; Si(s) -1.83 1.58 0.10"}, "run_times": ["a search for a fragment's poses with the learned potential PET-MAD (89 atoms): 179 s on 16 vCPUs (AMD EPYC).", "relaxations with a learned potential, and not DFT (89 atoms): 7 s on one shared H100.", "rev-vdW-DF2 relaxation of a slab, 4 runs (87 to 89 atoms): 33 to 172 s each on 16 vCPUs (AMD EPYC).", "rev-vdW-DF2 single point on a slab, with a search for lower electronic states, 3 runs (87 to 89 atoms): 16 to 307 s each on 16 vCPUs (AMD EPYC, Intel Xeon).", "r²SCAN+rVV10 single point on a slab, with a search for lower electronic states, 2 runs (87 to 89 atoms): 89 to 109 s each on 16 vCPUs (AMD EPYC).", "optB88-vdW single point on a slab, with a search for lower electronic states, 2 runs (87 to 89 atoms): 36 to 48 s each on 16 vCPUs (AMD EPYC).", "RPBE single point on a slab, with a search for lower electronic states, 2 runs (87 to 89 atoms): 24 to 29 s each on 16 vCPUs (AMD EPYC).", "rev-vdW-DF2 force constants of an adsorbate by finite differences in the DFT code (89 atoms): 141 s on 16 vCPUs (AMD EPYC)."]}